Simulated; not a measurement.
{"formula": "MnSn3Se4", "space_group": "Cmmm", "property": "electric field gradients and quadrupole couplings", "method": {"name": "r²SCAN+rVV10", "program": "dft", "known_error": "In our tests on 74 crystals, none a known magnet or with a U, 83 quadrupole couplings lay typically 10% from the measured ones, but small ones can be far off, and in four salts with nearly degenerate d orbitals Fe's Mössbauer splittings were mostly 1.6 to 3 times too large."}, "notes": ["The gradients are for atoms at rest. Vzz is the tensor's principal value of largest size. A coupling is the size of eQVzz/h, for the isotope's tabulated quadrupole moment Q (Stone, IAEA, INDC(NDS)-0833, 2021). A site's number counts its element's sites in the structure's order.", "Spin–orbit coupling is left out, which can move the gradients at and beside Sn. In our tests it moved some heavy elements' by next to nothing, and Bi's in Bi₂Se₃ by over half.", "The remaining notes are on the crystal's structure and ground state.", "The ground state's two gaps alone don't show whether spin–orbit coupling has inverted the bands.", "r²SCAN+rVV10 can give a metal moments that are too large, or that the real one lacks, and can choose the wrong order."], "caution": "Some of these results are doubtful; see the notes after them.", "values": {"sites": {"Mn": {"Vzz_1e21_V_per_m2": 0.76, "asymmetry": 0.73, "Vzz_axis": "along a", "isotope": "55Mn", "quadrupole_coupling_size_MHz": 6.08, "highest_NQR_line_MHz": 1.68}, "Sn1": {"Vzz_1e21_V_per_m2": 0.32, "asymmetry": 0.48}, "Sn2": {"Vzz_1e21_V_per_m2": 0.4, "asymmetry": 0.88}, "Se1": {"Vzz_1e21_V_per_m2": 2.79, "asymmetry": 0.86}, "Se2": {"Vzz_1e21_V_per_m2": -2.37, "asymmetry": 0.09}}}, "structure": {"cell": {"a": 8.304, "b": 11.682, "c": 4.133}, "sites": [["Mn", "2a", 0, 0, 0], ["Sn", "2b", 0.5, 0, 0], ["Sn", "4f", 0.25, 0.25, 0.5], ["Se", "4h", 0.2286, 0, 0.5], ["Se", "4i", 0, 0.2377, 0]], "relaxed_in": "r²SCAN+rVV10", "starting_structure": "a calculated one from the Alexandria database"}, "ground_state": {"method": "r²SCAN+rVV10", "program": "dft", "energy_above_hull_meV_per_atom": 79, "magnetic_order": "antiferromagnetic"}, "notes_on_the_results": {"notes": ["By Löwdin's projections, Mn's d orbitals hold 5.34 electrons, and dxy + dx²−y² − (dxz + dyz)/2 − dz² is +0.02, with z along the axis of Vzz. These counts move charge from anions to cations, so they compare only between sites with like neighbours, and to about 0.03 electron. A positive imbalance makes Vzz more positive, but uneven p orbitals, which aren't counted, often outweigh it.", "At Sn1, Sn2, Se1 and Se2, a coarser mesh of k-points may change the gradient by up to a quarter, or by 0.04 × 10²¹ V/m² where it is small.", "The gradients are those of the magnetic state, whose order, uneven filling of the orbitals or slight distortion can give a site a gradient or an asymmetry that the structure's symmetry forbids. Where it makes a site's atoms differ, the largest is given. Vzz runs from +0.39 to +0.40 at Sn2. An NQR line leaves out the hyperfine field of that order, which would split it.", "Where the asymmetry is near 1, Vzz's sign and axis say little.", "The remaining notes are on the crystal's structure and ground state.", "The ground state's bands, in r²SCAN+rVV10, touch or overlap only slightly, and that functional can close a real gap."]}, "run_times": {"this_property": ["r²SCAN+rVV10 single point with electric field gradients, 2 runs (16 atoms, spin-polarised): 87 s (216 k-points) and 3.0 min (512 k-points) on 16 vCPUs (AMD EPYC).", "r²SCAN+rVV10 single point (16 atoms, 216 k-points, spin-polarised): 78 s on 16 vCPUs (AMD EPYC).", "Together these used 91 vCPU-minutes."]}}